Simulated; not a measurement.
{"material": "amorphous Mg₀.₇Y₀.₃O₁.₁₅ on 4H-SiC", "family": "amorphous insulators on GaN and silicon carbide", "design": {"channel": "4H-SiC", "host": "Mg", "guest": "Y", "share": 0.3, "nitrogen": 0}, "what": "one cell of amorphous Mg₀.₇Y₀.₃O₁.₁₅", "formula": "Mg38Y16O62", "method": "Quenched from the melt with the learned potential PET-MAD, which also gave the vibrations, and relaxed with its cell in r²SCAN (our DFT code). The gap with vibrations is from one snapshot, so its difference from the gap at rest is noisy. A gap is at Γ. It passes over one filled level for every 20 anions, and up to as many empty ones that are spread over fewer than ten atoms. The optical permittivity is from r²SCAN in VASP.", "check_against_measurements": {"summary": "Barriers for holes were compared with 18 photoemission values from three groups, mostly of simple oxides on GaN. A change of insulator within one group's values was 0.63 eV off, against 1.03 eV for predicting no change, but among the metal oxides alone it was hardly better than predicting no change. Barriers for electrons failed the same check (1.6 eV off, no better than no change), and oxynitrides, the interface's own dipole and the other properties are unchecked.", "properties": {"barrier for holes": {"bar": "missed, with an error in a change of 0.63 eV, where 0.5 was allowed and predicting no change gives 1.03", "least_change_taken_as_resolved": "0.65 eV"}}, "failed": {"barrier for electrons": "an error in a change of 1.63 eV, against a bar of 0.50 and 1.60 for predicting no change"}}, "known_limit": "Against 12 measured cases on GaN and SiC, ten of this method's conduction edges were within about 0.8 eV, as often high as low. MgO's was about 3 eV too low, and that of an oxide of Al and Ti 1.5 eV too high. So a change in the barrier for electrons between insulators was no better than predicting none.", "caveats": ["By our own rule, a cell is partly crystallised if its cations' strongest Bragg peak is over half a perfect crystal's. Glassy ones have 0.15 to 0.4 of it, and some lie between.", "The hybrid's gaps of these glasses can miss those of real films by about 2 eV either way. Silica's is 9.9 eV against a measured 8.9 (Afanas'ev and Stesmans, 2000), and MgO's barriers on GaN are 2.3 eV for holes and 0.1 for electrons, against a measured 1.2 and 2.8 (Supardan and colleagues, 2019)."], "quench_ps": 13.8, "partly_crystallised": false, "density_g_cm3": 3.654, "optical_permittivity_zz": 3.2, "gap_ev": {"r2scan": 3.488, "hse06": 4.438, "dielectric_dependent_pbe0": 5.727, "dielectric_dependent_pbe0_with_vibrations": 5.669}, "cations": {"Mg": {"anions_around": 4.395, "median_bond_angstrom": 2.015}, "Y": {"anions_around": 6.25, "median_bond_angstrom": 2.293}}, "largest_force_left_ev_angstrom": 0.033, "structure_from_learned_potential": {"lattice_angstrom": [[11.492, 0.0, 0.0], [0.0, 11.492, 0.0], [0.0, 0.0, 11.492]], "sites_fractional": [["O", 0.3714, 0.7326, 0.5374], ["O", 0.4808, 0.4152, 0.0828], ["Y", 0.8107, 0.7265, 0.4839], ["O", 0.5688, 0.2979, 0.2894], ["Mg", 0.9479, 0.7611, 0.8494], ["Mg", 0.2293, 0.9675, 0.1727], ["Mg", 0.2681, 0.1185, 0.7575], ["Mg", 0.2039, 0.6933, 0.2579], ["O", 0.6586, 0.665, 0.5888], ["Y", 0.3007, 0.0929, 0.4703], ["O", 0.4913, 0.098, 0.1296], ["Mg", 0.5321, 0.6931, 0.479], ["Y", 0.0851, 0.1572, 0.2823], ["O", 0.7362, 0.4821, 0.9992], ["Mg", 0.9436, 0.0787, 0.075], ["Mg", 0.5962, 0.5133, 0.6547], ["Mg", 0.9449, 0.1322, 0.5144], ["O", 0.0289, 0.4146, 0.5934], ["O", 0.7598, 0.444, 0.6546], ["Mg", 0.883, 0.5728, 0.2651], ["O", 0.0641, 0.8591, 0.7635], ["Mg", 0.5193, 0.0872, 0.7275], ["Y", 0.4589, 0.7678, 0.0574], ["Mg", 0.3155, 0.4578, 0.0056], ["O", 0.9669, 0.0266, 0.3697], ["O", 0.6571, 0.0729, 0.3244], ["Mg", 0.6613, 0.7452, 0.2309], ["Y", 0.8617, 0.3411, 0.0394], ["O", 0.6057, 0.8784, 0.1379], ["O", 0.3103, 0.3508, 0.5182], ["O", 0.012, 0.7591, 0.5097], ["O", 0.6235, 0.8043, 0.3866], ["O", 0.2312, 0.5594, 0.1451], ["Mg", 0.5222, 0.977, 0.2538], ["O", 0.6324, 0.5779, 0.8164], ["O", 0.6097, 0.0639, 0.8917], ["O", 0.1988, 0.5253, 0.8931], ["O", 0.1769, 0.5801, 0.3864], ["O", 0.5693, 0.3343, 0.5396], ["Mg", 0.869, 0.4206, 0.5324], ["Mg", 0.4318, 0.3197, 0.6497], ["Mg", 0.965, 0.9926, 0.7808], ["Y", 0.3164, 0.5462, 0.5332], ["Y", 0.3831, 0.2519, 0.1656], ["O", 0.6422, 0.1024, 0.5831], ["O", 0.4104, 0.6079, 0.9643], ["O", 0.2152, 0.9186, 0.485], ["O", 0.265, 0.2915, 0.0271], ["Mg", 0.5918, 0.9506, 0.4979], ["O", 0.3741, 0.1501, 0.6371], ["Mg", 0.8438, 0.6076, 0.0041], ["Mg", 0.5684, 0.5382, 0.9743], ["Y", 0.1792, 0.7873, 0.6294], ["O", 0.5479, 0.2622, 0.7716], ["O", 0.9209, 0.581, 0.8461], ["O", 0.4439, 0.977, 0.4059], ["O", 0.8156, 0.874, 0.7747], ["O", 0.7851, 0.2998, 0.8459], ["Mg", 0.12, 0.6084, 0.0221], ["Mg", 0.6385, 0.2297, 0.9147], ["O", 0.828, 0.2631, 0.4603], ["Mg", 0.4366, 0.8674, 0.7719], ["O", 0.8937, 0.5542, 0.4332], ["Mg", 0.3314, 0.6069, 0.8089], ["O", 0.3715, 0.0129, 0.8326], ["O", 0.2964, 0.779, 0.7893], ["O", 0.2689, 0.1106, 0.2735], ["O", 0.0652, 0.3424, 0.3334], ["Mg", 0.646, 0.4076, 0.1577], ["O", 0.1167, 0.1618, 0.4871], ["O", 0.5509, 0.8295, 0.9013], ["O", 0.3675, 0.7465, 0.2556], ["Mg", 0.6308, 0.1715, 0.191], ["Mg", 0.1361, 0.2012, 0.9717], ["O", 0.7874, 0.9156, 0.508], ["O", 0.1243, 0.0894, 0.8336], ["Mg", 0.9221, 0.2031, 0.8224], ["O", 0.8322, 0.7465, 0.2802], ["O", 0.111, 0.0644, 0.0901], ["O", 0.1633, 0.5991, 0.6467], ["Y", 0.7318, 0.9376, 0.9754], ["Mg", 0.7711, 0.477, 0.8213], ["Mg", 0.0499, 0.5865, 0.5022], ["Mg", 0.8919, 0.3196, 0.3079], ["Mg", 0.0656, 0.888, 0.4075], ["Mg", 0.3503, 0.8366, 0.4072], ["Mg", 0.7576, 0.9902, 0.6555], ["O", 0.1207, 0.8427, 0.2479], ["O", 0.6973, 0.2567, 0.0707], ["O", 0.8877, 0.1126, 0.6767], ["Y", 0.6635, 0.7555, 0.761], ["Mg", 0.4631, 0.3721, 0.409], ["O", 0.9726, 0.6021, 0.1203], ["O", 0.5658, 0.9034, 0.6682], ["Mg", 0.6499, 0.2142, 0.4307], ["O", 0.4754, 0.5457, 0.411], ["O", 0.8081, 0.43, 0.2171], ["Y", 0.7971, 0.9543, 0.3205], ["Y", 0.7064, 0.2632, 0.6656], ["O", 0.0834, 0.7728, 0.9842], ["Mg", 0.1788, 0.4508, 0.2718], ["Y", 0.0634, 0.4726, 0.7762], ["O", 0.9338, 0.2175, 0.172], ["O", 0.8509, 0.9579, 0.1368], ["Y", 0.4226, 0.5534, 0.2277], ["Mg", 0.4644, 0.0188, 0.9787], ["O", 0.42, 0.5019, 0.6899], ["O", 0.8868, 0.0652, 0.9203], ["Mg", 0.1393, 0.328, 0.4963], ["Y", 0.1983, 0.9058, 0.904], ["Y", 0.9639, 0.8024, 0.1308], ["O", 0.8305, 0.7702, 0.9847], ["O", 0.3329, 0.9126, 0.0492], ["O", 0.3359, 0.3881, 0.2855], ["O", 0.5835, 0.6227, 0.1447], ["O", 0.0187, 0.3165, 0.9058]]}, "structure_after_r2scan": {"lattice_angstrom": [[11.263, -0.07, 0.192], [-0.07, 11.765, -0.119], [0.192, -0.119, 11.452]], "sites_fractional": [["O", 0.3681, 0.7328, 0.5369], ["O", 0.4817, 0.4194, 0.0861], ["Y", 0.8122, 0.7316, 0.482], ["O", 0.567, 0.2929, 0.2866], ["Mg", 0.9541, 0.7585, 0.851], ["Mg", 0.2275, 0.9659, 0.1743], ["Mg", 0.2649, 0.1153, 0.7559], ["Mg", 0.2002, 0.6923, 0.2611], ["O", 0.6616, 0.6635, 0.5918], ["Y", 0.2975, 0.09, 0.4687], ["O", 0.4941, 0.1008, 0.125], ["Mg", 0.5333, 0.6911, 0.486], ["Y", 0.0862, 0.1591, 0.2794], ["O", 0.7371, 0.4777, 0.0004], ["Mg", 0.9444, 0.0754, 0.0732], ["Mg", 0.5994, 0.5153, 0.659], ["Mg", 0.9419, 0.1297, 0.5128], ["O", 0.0281, 0.4192, 0.5899], ["O", 0.7572, 0.4411, 0.6551], ["Mg", 0.8763, 0.5706, 0.2639], ["O", 0.0667, 0.8639, 0.7675], ["Mg", 0.5157, 0.0934, 0.7267], ["Y", 0.4573, 0.7679, 0.0606], ["Mg", 0.3135, 0.4584, 0.0075], ["O", 0.9695, 0.026, 0.3667], ["O", 0.6595, 0.0752, 0.3198], ["Mg", 0.6564, 0.7505, 0.2329], ["Y", 0.8659, 0.3408, 0.0362], ["O", 0.6043, 0.8803, 0.1416], ["O", 0.3091, 0.3563, 0.5248], ["O", 0.0125, 0.7597, 0.5116], ["O", 0.6193, 0.8033, 0.3923], ["O", 0.227, 0.5583, 0.1462], ["Mg", 0.5186, 0.9863, 0.2493], ["O", 0.637, 0.5797, 0.8221], ["O", 0.6125, 0.0626, 0.8837], ["O", 0.2002, 0.5227, 0.8926], ["O", 0.1807, 0.5801, 0.3883], ["O", 0.5691, 0.3289, 0.5365], ["Mg", 0.8681, 0.424, 0.5275], ["Mg", 0.4312, 0.3191, 0.6492], ["Mg", 0.9595, 0.9899, 0.7785], ["Y", 0.3152, 0.546, 0.5368], ["Y", 0.3878, 0.2565, 0.1651], ["O", 0.6383, 0.1, 0.5833], ["O", 0.4108, 0.608, 0.9693], ["O", 0.2149, 0.9193, 0.4882], ["O", 0.2651, 0.2943, 0.0321], ["Mg", 0.5889, 0.9468, 0.4998], ["O", 0.371, 0.1516, 0.6342], ["Mg", 0.8383, 0.6087, 0.0022], ["Mg", 0.5699, 0.5393, 0.9802], ["Y", 0.1831, 0.7873, 0.631], ["O", 0.546, 0.2618, 0.7731], ["O", 0.9226, 0.581, 0.8443], ["O", 0.4446, 0.9774, 0.4053], ["O", 0.8156, 0.8749, 0.7755], ["O", 0.7914, 0.2979, 0.8398], ["Mg", 0.1205, 0.6088, 0.0216], ["Mg", 0.642, 0.2249, 0.9108], ["O", 0.8278, 0.2616, 0.4611], ["Mg", 0.4408, 0.8705, 0.7758], ["O", 0.8917, 0.5579, 0.4323], ["Mg", 0.3349, 0.6111, 0.8151], ["O", 0.3695, 0.0148, 0.8306], ["O", 0.299, 0.7797, 0.7933], ["O", 0.2711, 0.1077, 0.2726], ["O", 0.064, 0.341, 0.3318], ["Mg", 0.6462, 0.4015, 0.1554], ["O", 0.1149, 0.1655, 0.4828], ["O", 0.5521, 0.8338, 0.9034], ["O", 0.3667, 0.7448, 0.2552], ["Mg", 0.637, 0.1704, 0.1875], ["Mg", 0.1372, 0.2041, 0.9725], ["O", 0.7893, 0.9173, 0.5067], ["O", 0.1166, 0.0963, 0.8322], ["Mg", 0.931, 0.1982, 0.8201], ["O", 0.8297, 0.746, 0.2802], ["O", 0.1154, 0.0585, 0.0845], ["O", 0.1581, 0.6044, 0.6496], ["Y", 0.7327, 0.9366, 0.973], ["Mg", 0.7715, 0.4726, 0.8217], ["Mg", 0.0484, 0.59, 0.5046], ["Mg", 0.89, 0.3167, 0.3049], ["Mg", 0.0642, 0.8889, 0.4109], ["Mg", 0.3556, 0.835, 0.4071], ["Mg", 0.7484, 0.987, 0.6593], ["O", 0.1187, 0.8394, 0.2487], ["O", 0.6975, 0.2568, 0.0656], ["O", 0.8857, 0.1084, 0.6756], ["Y", 0.6668, 0.7522, 0.765], ["Mg", 0.4648, 0.3745, 0.4097], ["O", 0.9667, 0.6039, 0.1176], ["O", 0.572, 0.897, 0.6671], ["Mg", 0.6454, 0.2098, 0.4308], ["O", 0.4799, 0.5458, 0.4116], ["O", 0.8082, 0.4253, 0.2183], ["Y", 0.7962, 0.9547, 0.3199], ["Y", 0.7112, 0.2613, 0.6615], ["O", 0.087, 0.7697, 0.9831], ["Mg", 0.1765, 0.4522, 0.273], ["Y", 0.0648, 0.4725, 0.7738], ["O", 0.9352, 0.2155, 0.1671], ["O", 0.8529, 0.9539, 0.1352], ["Y", 0.422, 0.5555, 0.2306], ["Mg", 0.4654, 0.0168, 0.977], ["O", 0.4215, 0.5077, 0.6911], ["O", 0.8831, 0.066, 0.921], ["Mg", 0.1387, 0.3283, 0.4934], ["Y", 0.1961, 0.9102, 0.9083], ["Y", 0.9615, 0.7999, 0.1312], ["O", 0.8282, 0.7689, 0.9825], ["O", 0.3344, 0.912, 0.0495], ["O", 0.3344, 0.3898, 0.2881], ["O", 0.5844, 0.6296, 0.1432], ["O", 0.0237, 0.3171, 0.9047]]}, "run_times": ["r²SCAN and HSE06 on the channel's crystal in our DFT code (8 atoms): 8 s on 16 vCPUs (Intel Xeon).", "melt, quench and vibrations of the glass with PET-MAD, 6 runs (116 atoms): 1,567 to 2,259 s each on 4 vCPUs (AMD EPYC).", "r²SCAN relaxation of the glass in our DFT code, 6 runs (116 atoms): 139 to 597 s each on 16 vCPUs (AMD EPYC, Intel Xeon).", "levels of the glass in our DFT code, once with HSE06 and twice with dielectric-dependent PBE0, 6 runs (116 atoms): 293 to 658 s each on 16 vCPUs (AMD EPYC, Intel Xeon).", "melt and quench of the insulator on the channel with PET-MAD, 10 runs (294 atoms): 910 to 2,011 s each on 16 vCPUs (AMD EPYC, Intel Xeon).", "r²SCAN relaxation of the stack in our DFT code, 10 runs (390 atoms): 191 to 438 s each on 16 vCPUs (AMD EPYC, Intel Xeon)."]}